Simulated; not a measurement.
{"formula": "Ba2Zn7F18", "space_group": "P-1", "property": "relaxed structure and formation energy", "method": {"name": "r²SCAN", "program": "dft", "known_error": "On oxides and halides in our tests, it missed measured formation enthalpies by 0.07 eV per atom and volumes by 1% on average. Its competing phases and elements may have used any of our builds. Put on one zero, their energies agreed within 0.13 meV per atom in nine of ten, but about one magnetic run in fifty ended in another state."}, "notes": ["A learned potential took the relaxation's first steps, and DFT finished it. No distortion of lower symmetry was looked for, except any that an order of spins or orbitals brings, so the crystal may be unstable against one.", "The hull is built from a list of measured and predicted phases of these elements, in the same method. Most of those were relaxed by a learned potential and then loosely by DFT, which in a few left the potential's cell as it was.", "A label such as Zn1 counts that element's sites, in the structure's order.", "The formation energy is relative to bcc Ba, hcp Zn and F₂ molecules.", "Our list of phases has no other structure of this formula, so none was compared.", "The gap of a halide in r²SCAN is typically 25 to 35% too narrow, by our tests."], "structure": {"cell": {"a": 7.015, "b": 7.298, "c": 7.484, "alpha": 94.25, "beta": 92.98, "gamma": 116.28}, "sites": [["Ba", "2i", 0.3152, 0.689, 0.1316], ["Zn", "1a", 0, 0, 0], ["Zn", "2i", 0.1792, 0.3804, 0.6941], ["Zn", "2i", 0.1913, 0.8717, 0.6794], ["Zn", "2i", 0.391, 0.2693, 0.3773], ["F", "2i", 0.0803, 0.283, 0.9299], ["F", "2i", 0.0925, 0.126, 0.263], ["F", "2i", 0.101, 0.6048, 0.7832], ["F", "2i", 0.1107, 0.7736, 0.4244], ["F", "2i", 0.2835, 0.0093, 0.9442], ["F", "2i", 0.2994, 0.1769, 0.6227], ["F", "2i", 0.3194, 0.5119, 0.4726], ["F", "2i", 0.4797, 0.561, 0.8233], ["F", "2i", 0.4982, 0.9264, 0.6838]], "relaxed_in": "r²SCAN", "before_relaxation": {"source": "a measured one from the Crystallography Open Database", "space_group": "P-1", "cell": {"a": 7.032, "b": 7.292, "c": 7.505, "alpha": 94.24, "beta": 92.82, "gamma": 116.39}, "sites": [["Ba", "2i", 0.316, 0.6877, 0.132], ["Zn", "1a", 0, 0, 0], ["Zn", "2i", 0.1783, 0.3802, 0.6938], ["Zn", "2i", 0.1916, 0.8715, 0.6791], ["Zn", "2i", 0.3896, 0.2669, 0.376], ["F", "2i", 0.0813, 0.2823, 0.9279], ["F", "2i", 0.0929, 0.1272, 0.261], ["F", "2i", 0.1027, 0.6046, 0.7848], ["F", "2i", 0.1085, 0.7713, 0.4241], ["F", "2i", 0.2838, 0.0112, 0.9435], ["F", "2i", 0.2964, 0.1762, 0.62], ["F", "2i", 0.3212, 0.5139, 0.4742], ["F", "2i", 0.4785, 0.5614, 0.8224], ["F", "2i", 0.4972, 0.9275, 0.6839]]}}, "values": {"formation_energy_eV_per_atom": -2.968, "energy_above_hull_meV_per_atom": 0, "cohesive_energy_eV_per_atom": 4.09, "band_gap_eV": 4.98, "gap_is_direct": false, "least_direct_gap_eV": 5.01, "density_g_per_cm3": 5.23, "volume_Å3_per_atom": 12.63, "magnetic_order": "none", "dimensions_of_bonding": 3, "is_polar": false, "nearest_neighbours_Å": {"Zn–F": 1.94, "Ba–F": 2.74}, "neighbours": {"Ba": "12 F at 2.74 to 2.95 Å [BaF₁₂ anticuboctahedron]", "Zn1, Zn2, Zn3 and Zn4": "6 F at 1.94 to 2.14 Å [ZnF₆ octahedron, angles 76 to 103°]", "F1 and F3": "2 Zn at 1.99 to 2.02 Å (125 to 126° apart) and 2 Ba at 2.82 to 2.92 Å", "F2": "3 Zn (1 at 1.99, 1 at 2.05 and 1 at 2.07 Å)", "F4 and F9": "2 Zn at 1.94 to 2.01 Å (127 to 128° apart) and 1 Ba at 2.74 to 2.86 Å", "F5 and F8": "2 Zn at 2.01 to 2.09 Å (97 to 98° apart) and 2 Ba at 2.81 to 2.91 Å", "F6": "3 Zn (1 at 2.04, 1 at 2.06 and 1 at 2.10 Å) and 1 Ba at 2.92 Å", "F7": "3 Zn (1 at 2.05, 1 at 2.13 and 1 at 2.14 Å) and 1 Ba at 2.95 Å"}, "shortest_distances_of_other_pairs_Å": {"Zn–Zn": 3.08, "Ba–Zn": 3.61}, "lowest_mixture_of_other_formulas": [{"formula": "Ba2Zn3F10", "space_group": "C2/m", "share_of_atoms": 0.556, "formation_energy_eV_per_atom": -3.253, "structure_is_from": "the Materials Project"}, {"formula": "ZnF2", "space_group": "P4_2/mnm", "share_of_atoms": 0.444, "formation_energy_eV_per_atom": -2.591, "structure_is_from": "the Materials Project"}], "energy_above_that_mixture_meV_per_atom": -9}, "measured": ["Measured at an unlisted temperature: a = 7.032 Å, b = 7.292 Å, c = 7.505 Å, α = 94.24°, β = 92.82° and γ = 116.39° (Revue de Chimie Minerale 23, 497, 1986; COD 1000497). The relaxed volume is 0.4% smaller. In the measured cell, the relaxed fractional coordinates put every atom within 0.03 Å of its measured place.", "Measured: volume 12.68 Å³/atom (diffraction)."], "notes_on_the_results": {"notes": ["Through its 12 F, Ba shares faces with 1 Ba and 3 Zn, edges with 2 Ba and 5 Zn, and corners with 7 Zn. Through its 6 F, each Zn shares faces with 0 to 2 Ba, edges with 1 to 2 Ba and 1 to 3 Zn, and corners with 1 to 4 Ba and 4 to 6 Zn (Zn–F–Zn 123 to 134°).", "The relaxed crystal is itself among the listed phases, one from the Materials Project, and the Materials Project or the COD lists a sample in its space group.", "No moments survive from a start with parallel spins.", "The band gap is indirect, from a point near k = (0.34, −0.09, 0.47) to Γ. The least direct gap lies at Γ. Here k is in the reciprocal axes of the conventional cell."]}, "run_times": {"relaxation_and_ground_state": ["The learned potential PET-MAD, first guess at the structure, which DFT may not use (27 atoms): 13 s on 4 vCPUs (Intel Xeon).", "r²SCAN single point, 2 runs (27 atoms): 13 s (36 k-points, spin-polarised) and 14 s (120 k-points) on 16 vCPUs (AMD EPYC).", "r²SCAN relaxation (27 atoms, 36 k-points, 4 steps): 9 s on 16 vCPUs (AMD EPYC).", "r²SCAN single point with band energies, 2 runs (27 atoms, 36 k-points): 14 s (bands at 39 k-points) and 32 s (bands at 140 k-points) on 16 vCPUs (AMD EPYC).", "Together these used 23 vCPU-minutes."]}}